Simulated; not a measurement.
{"formula": "TaCuGe", "space_group": "Pnma", "property": "orbital make-up of the electronic states", "method": {"name": "r²SCAN, with Löwdin's projections of the states", "program": "our DFT code", "known_error": "In our tests on 61 crystals, our DFT code and VASP agreed within 0.05 eV on a centre and 1 point on a share nine times in ten, but another choice of orbitals often changes a share by 10 to 60% of itself, and typically moves a centre by 0.1 eV, or by 0.3 for an early metal's d and 0.7 for a metal's p."}, "notes": ["Our DFT code projects the states on free atoms' orbitals, made orthogonal by Löwdin's method, and our own script averages over energy, so counts and shares are approximate.", "A shell's centre is the mean energy of the middle 80% of its filled states, over all its element's atoms, and its marks are the means around their 10% and 90% points. Its count includes its share of the bonds, so a formally empty shell has one too.", "Energies are from the Fermi level, and states are counted down to −12 eV, or −17 for Ta 5d, Ge 4s and Ge 4p. A shell may have gaps between its marks, so its centre is a mean and needn't be a level. Weight in a distant band can pull a mark far out, and the centre too.", "Densities of states are of both spins, and are converged to about 5%, except beside narrow peaks and in dips. Those at the Fermi level are averaged over about 0.1 eV, so beside a steep edge they take in its tail.", "The rest of the states lies in shells that aren't named, such as most elements' outer s, or in no orbital, as between the atoms. Most metals' empty p shells aren't projected on, so their neighbours' counts and shares take in part of that weight.", "These states are calculated without spin–orbit coupling, which would split Ta 5d."], "structure": {"cell": {"a": 6.353, "b": 3.717, "c": 7.402}, "sites": [["Ta", "4c", 0.0159, 0.25, 0.1632], ["Cu", "4c", 0.1598, 0.25, 0.5741], ["Ge", "4c", 0.2846, 0.25, 0.878]], "relaxed_in": "r²SCAN", "starting_structure": "a calculated one from the Alexandria database"}, "values": {"filled_shells": {"Ta 5d": {"electrons_per_atom": 4.2, "centre_eV": -2.91, "lower_mark_eV": -7.1, "upper_mark_eV": -0.8}, "Cu 3d": {"electrons_per_atom": 9.7, "centre_eV": -4.25, "lower_mark_eV": -5.4, "upper_mark_eV": -2.7}, "Ge 4s": {"electrons_per_atom": 1.3, "centre_eV": -10.45, "lower_mark_eV": -11.9, "upper_mark_eV": -5.5}, "Ge 4p": {"electrons_per_atom": 3.3, "centre_eV": -4.58, "lower_mark_eV": -7.1, "upper_mark_eV": -1.8}}, "states_at_the_fermi_level_per_eV_per_atom": 0.075, "mean_states_per_eV_per_atom_in_ranges_from_the_fermi_level": {"−1.5 to 0 eV": 0.41, "−0.3 to 0 eV": 0.13, "0 to 0.3 eV": 0.15, "0 to 1.5 eV": 0.46}, "shares_at_the_fermi_level_percent": {"Ta 5d": 69, "Ge 4p": 14, "Cu 3d": 10, "Ge 4s": 1, "the rest": 6}, "states_at_the_fermi_level_per_eV_per_atom_of_its_element": {"Ta 5d": 0.16, "Cu 3d": 0.023, "Ge 4s": 0.002, "Ge 4p": 0.03}}, "ground_state": {"method": "r²SCAN", "program": "our DFT code", "energy_above_hull_meV_per_atom": 35, "magnetic_order": "none"}, "notes_on_the_results": {"notes": ["Within 1.5 eV of the Fermi level the density of states, per eV and atom and averaged over about 0.1 eV, is highest (0.73) at +1.05 eV. Within 1.5 eV of the Fermi level it is lowest (0.051) at −0.05 eV."]}, "run_times": {"this_property": ["Our DFT code, r²SCAN single point with density of states (12 atoms, 300 k-points, 1,782-point k-mesh for the density of states): 21 s on 16 vCPUs (AMD EPYC)."]}}